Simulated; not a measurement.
{"formula": "Hf6CrBi2", "space_group": "P-62m", "property": "orbital make-up of the electronic states", "method": {"name": "r²SCAN, with Löwdin's projections of the states", "program": "our DFT code", "known_error": "In our tests on 61 crystals, our DFT code and VASP agreed within 0.05 eV on a centre and 1 point on a share nine times in ten, but another choice of orbitals often changes a share by 10 to 60% of itself, and typically moves a centre by 0.1 eV, or by 0.3 for an early metal's d and 0.7 for a metal's p."}, "notes": ["Our DFT code projects the states on free atoms' orbitals, made orthogonal by Löwdin's method, and our own script averages over energy, so counts and shares are approximate.", "A shell's centre is the mean energy of the middle 80% of its filled states, over all its element's atoms, and its marks are the means around their 10% and 90% points. Its count includes its share of the bonds, so a formally empty shell has one too.", "Energies are from the Fermi level, and states are counted down to −17 eV. A shell may have gaps between its marks, so its centre is a mean and needn't be a level. Weight in a distant band can pull a mark far out, and the centre too.", "Densities of states are of both spins, and are converged to about 5%, except beside narrow peaks and in dips. Those at the Fermi level are averaged over about 0.1 eV, so beside a steep edge they take in its tail.", "The rest of the states lies in shells that aren't named, such as most elements' outer s, or in no orbital, as between the atoms. Most metals' empty p shells aren't projected on, so their neighbours' counts and shares take in part of that weight.", "These states are calculated without spin–orbit coupling, which would split Bi 6p and Hf 5d.", "The remaining notes are on the crystal's structure and ground state.", "r²SCAN puts the magnetic metals Cr, Fe and Co too low in energy beside many of their compounds, so one that has been made can seem unstable, most of all where that element is among its competing phases.", "r²SCAN can give a metal moments that are too large, or that the real one lacks, and can choose the wrong order."], "caution": "The crystal's structure or ground state is in some doubt; see the notes after the results.", "values": {"filled_shells": {"Hf 5d": {"electrons_per_atom": 3.1, "centre_eV": -1.87, "lower_mark_eV": -4.8, "upper_mark_eV": -0.4}, "Cr 3d": {"electrons_per_atom": 5.1, "centre_eV": -2.01, "lower_mark_eV": -2.9, "upper_mark_eV": -0.6}, "Bi 6s": {"electrons_per_atom": 1.5, "centre_eV": -12.1, "lower_mark_eV": -12.8, "upper_mark_eV": -9.4}, "Bi 6p": {"electrons_per_atom": 3.6, "centre_eV": -3.84, "lower_mark_eV": -5.7, "upper_mark_eV": -1.6}}, "states_at_the_fermi_level_per_eV_per_atom": 0.55, "mean_states_per_eV_per_atom_in_ranges_from_the_fermi_level": {"−1.5 to 0 eV": 0.8, "−0.3 to 0 eV": 0.65, "0 to 0.3 eV": 0.56, "0 to 1.5 eV": 0.75}, "shares_at_the_fermi_level_percent": {"Hf 5d": 76, "Cr 3d": 14, "Bi 6p": 3, "the rest": 7}, "states_at_the_fermi_level_per_eV_per_atom_of_its_element": {"Hf 5d": 0.63, "Cr 3d": 0.67, "Bi 6s": 0.003, "Bi 6p": 0.069}}, "structure": {"cell": {"a": 7.784, "c": 3.763}, "sites": [["Hf", "3f", 0.3853, 0, 0], ["Hf", "3g", 0.7621, 0, 0.5], ["Cr", "1a", 0, 0, 0], ["Bi", "2d", "1/3", "2/3", 0.5]], "relaxed_in": "r²SCAN", "starting_structure": "a calculated one from the Open Quantum Materials Database"}, "ground_state": {"method": "r²SCAN", "program": "our DFT code", "energy_above_hull_meV_per_atom": 64, "magnetic_order": "ferromagnetic", "kind_of_order_is_decided_in_this_method": false}, "notes_on_the_results": {"notes": ["Within 1.5 eV of the Fermi level the density of states, per eV and atom and averaged over about 0.1 eV, is highest (0.99) at the upper end of that range. Within 1.5 eV of the Fermi level it is lowest (0.48) at +0.10 eV.", "The remaining notes are on the crystal's structure and ground state.", "The magnetic order is undecided, since the lowest states are too close to rank with confidence."]}, "run_times": {"this_property": ["Our DFT code, r²SCAN single point with density of states, 2 runs (9 atoms, 1,800-point k-mesh for the density of states, spin-polarised): 2.5 min (360 k-points) and 3.7 min (896 k-points) on 16 vCPUs (Intel Xeon)."]}}